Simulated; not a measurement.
{"formula": "LiAgAl", "space_group": "P3m1", "property": "plasma frequency and Fermi velocity", "method": {"name": "r²SCAN", "program": "The DFT code and BoltzTraP2 26.3.1", "known_error": "In our tests on 28 metals, its plasma frequencies missed the measured ones by 13% in the median and were mostly too high, most of all in the magnets Fe and FeSn, at 1.7 and 2.6 times the measured."}, "notes": ["BoltzTraP2 interpolated the bands from 231 irreducible k-points. The sums over the Fermi surface are at 300 K, without spin–orbit coupling. The plasma frequency is Drude's, unscreened. All electrons are taken to have one mean free path λ, which isn't calculated. Correlations that make electrons heavier are left out."], "structure": {"cell": {"a": 4.416, "c": 5.488}, "sites": [["Li", "1a", 0, 0, 0], ["Li", "1b", "1/3", "2/3", 0.1478], ["Ag", "1a", 0, 0, 0.4928], ["Ag", "1c", "2/3", "1/3", 0.8494], ["Al", "1b", "1/3", "2/3", 0.6481], ["Al", "1c", "2/3", "1/3", 0.3412]], "relaxed_in": "r²SCAN", "starting_structure": "a calculated one from the Alexandria database"}, "values": {"plasma_frequency_eV": 6.22, "rms_fermi_velocity_1e5_m_per_s": 10.4, "resistivity_times_mean_free_path_1e-16_ohm_m2": 13.7, "lowest_plasma_frequency_eV": 5.06, "highest_plasma_frequency_eV": 6.73, "resistivity_times_mean_free_path_along_best_axis_1e-16_ohm_m2": 11.8, "resistivity_times_mean_free_path_along_worst_axis_1e-16_ohm_m2": 20.1}, "ground_state": {"method": "r²SCAN", "program": "dft", "energy_above_hull_meV_per_atom": 7, "magnetic_order": "none"}, "notes_on_the_results": {"notes": ["The plasma frequency is 6.73 eV in the ab plane and 5.06 along c, with a root mean square of 6.22. On their own k-mesh, these sums have 0.21 states per eV and atom at the Fermi level.", "The resistivity times λ is 11.8 × 10⁻¹⁶ Ω m² in the ab plane and 20.1 along c, with a harmonic mean of 13.7."]}, "run_times": {"this_property": ["r²SCAN single point with band energies, 3 runs (6 atoms, 525 k-points): from 17 s (bands at 101 k-points) to 24 s (bands at 320 k-points) on 4 vCPUs (Intel Xeon), summing to 65 s.", "BoltzTraP2, band interpolation and Boltzmann transport, 2 runs (6 atoms, 4 bands): 8 s (101 irreducible k-points) and 8 s (231 irreducible k-points) on 4 vCPUs (AMD EPYC).", "Together these used 5.4 vCPU-minutes."]}}